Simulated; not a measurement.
{"step": "SiBr2N(CH3)2* → SiBrN(CH3)2* + Br*", "face": "ScSi(010)", "about": "Part of a network of reactions for the thermal atomic layer deposition of ScSi on itself. The slab was cut from the crystal at rev-vdW-DF2's lattice (a = 3.975, b = 9.870, c = 3.658 Å), and is 7.6 Å thick, with its lowest 50% of atoms held and Sc and Si outermost. In rev-vdW-DF2 it had the lowest surface energy of 26 endings of 9 low-index faces that aren't polar, each in its smallest cell, at chemical potentials midway between those of the film's equilibria with its two neighbouring solids. In rev-vdW-DF2's tests of this slab with Cl, CO and an adatom, a finer k-mesh than the energies' moved an energy of adsorption by up to 0.01 eV (0.6%), a wider cell (where the site was the same) by 0.007 eV (0.3%), and more held layers by 0.02 eV (1.1%), where the percentages are of those energies' mean size. Its low work function can bring the program's warning of density in the vacuum, but 7.5 Å more vacuum moved the energies of HN(CH₃)₂, CH₃ and Br by at most 0.001 eV (0.1% of their binding).", "method": "Plane-wave PAW DFT in our DFT code. rev-vdW-DF2 made the structures and vibrations, from starts that learned potentials proposed, and r²SCAN+rVV10, optB88-vdW and RPBE are single points on those structures. optB88-vdW is close kin to rev-vdW-DF2, so their agreement shows little, and RPBE has no dispersion, so it binds large fragments too weakly. A star marks what is adsorbed. Each fragment is alone in its cell on a clean face, where a film that grows is crowded and rough. Energies are electronic, with no zero-point energy unless they say so. The slab is Sc32Si32, with its lowest 32 atoms held, in a cell of 1.16 nm² by 25 Å, with a dipole correction. Its k-mesh is 2×2 shifted for structures and 3×3 for energies, which are extrapolated from a Gaussian smearing of 0.2 eV. Each energy had a search for lower electronic states. rev-vdW-DF2's also tested for a magnet, and the other methods have spin only where it found one. Wavenumbers are with the slab held still, so by the reduced mass the stretch of a bond to one of its atoms is too low, by up to about half where that atom is much the lighter. Reactants and products are each at their lowest found, and apart, from runs that aren't among those timed here. Atoms count as bonded within 1.22 times the sum of their covalent radii plus 0.1 Å, and hollows of different stacking aren't told apart.", "search": "The learned potential PET-MAD began 18 scans and 40 guesses with the bonds half made, and refined the lowest, which it also tried at 24 other places. Another learned potential climbed from 32 copies of the lowest tops. DFT tried 3 of the lowest paths, and a lower one may exist. Moves between sites and conformers are taken to be faster than the step. One calculator jumped between all these structures, which is the likely cause of any warning on its trajectory's energy.", "known_errors": ["Against 15 barriers of small molecules on Ru, Rh, Ir and NiAl, derived from measurements (three are those of functionals that match molecular beams, one of them RPBE), the mean absolute error was 0.41 eV (46% of the mean size) in rev-vdW-DF2, 0.50 (55%) in r²SCAN+rVV10, 0.35 (39%) in optB88-vdW and 0.16 (18%) in RPBE. On average rev-vdW-DF2 put the 7 from the gas 0.56 eV (77%) too low, the 5 splittings on the surface 0.29 eV (31%) too low and the 3 recombinations 0.28 eV (22%) too high. In rev-vdW-DF2, 29 differences between them of over 0.2 eV (0.87 on average) were 58% off, and 86% had the right sign. So rev-vdW-DF2 missed our pass mark (0.2 eV and 25%, with differences under 50% off and 85% right in sign). RPBE met it. Trends between faces are barely tested. No measured case had a halogen, a precursor or a large ligand, or was on Mo or a silicide.", "A random 162 steps were searched again on PET-MAD alone, about three times as hard and from another seed. In rev-vdW-DF2 its top was over 0.1 eV lower (about 14% of a typical barrier) in 24, and that much higher in 11. Only 10 of the lower ones were converged saddles that lead to the products, and those were at most 0.5 eV lower.", "As a test of the program alone, VASP made r²SCAN+rVV10 single points on the same structures for 1099 steps of smaller fragments without spin. Its barriers differed from our DFT code's by a mean 0.004 eV (0.6% of their mean size), and by at most 0.03."], "outcome": "The top is a saddle that was converged on DFT's forces, with a negative curvature along its mode. DFT relaxations from its two sides gave the structures before and after it. Those could stop at 0.05 eV/Å, so either may be a shelf and no true minimum.", "top_above_the_reactants_eV": {"rev-vdW-DF2": 0.1, "r²SCAN+rVV10": 0.17, "optB88-vdW": 0.1, "RPBE": 0.15, "range": "0.07 eV, 54% of their mean size (0.07 eV without RPBE)"}, "rates": {"about": "By transition-state theory, at kT/h over the highest in free energy of the top and the two sides, with no tunnelling, diffusion or count of equivalent paths. Where two fragments meet, a constant is per site, and is to be multiplied by both coverages. The adsorbate's atoms vibrate harmonically on a rigid slab, with imaginary modes and those under 50 cm⁻¹ raised to that, which understates the entropy of what is loosely bound.", "°C": [200, 300, 400], "forward": {"rev-vdW-DF2_zero_point_change_to_the_top_eV": -0.02, "rev-vdW-DF2_prefactor_over_the_top_at_300_°C_per_s": "5.5e+12", "log10_rate_constant_per_s": {"rev-vdW-DF2": [11.8, 12.0, 12.1], "r²SCAN+rVV10": [11.1, 11.4, 11.6], "optB88-vdW": [11.8, 12.0, 12.1], "RPBE": [11.3, 11.6, 11.8], "range": [0.7, 0.6, 0.5], "range_without_RPBE": [0.7, 0.6, 0.5]}}}, "in_rev-vdW-DF2": {"apart": {"SiBr2N(CH3)2*": "N to 1 Sc; Br to 1 Sc (×2)", "Br*": "Br to 2 Sc"}, "along_the_path": {"before": {"eV_against_the_top_on_the_structures_mesh": -0.09, "parting_Si10–Br12_Å": 2.49, "bonded": "N to 1 Sc; Br to 1 Sc (×2)"}, "top": {"eV_against_the_top_on_the_structures_mesh": 0.0, "parting_Si10–Br12_Å": 2.86, "bonded": "N to 1 Sc; Br to 1 Sc; Br to 2 Sc"}, "after": {"eV_against_the_top_on_the_structures_mesh": -2.44, "parting_Si10–Br12_Å": 4.45, "bonded": "N to 1 Sc; Si to 3 Sc and 1 Si; Br to 2 Sc (×2)"}}, "at_the_top": {"bonds_to_the_slab_Å": {"N5–Sc(s)": [2.38], "Br11–Sc(s)": [2.75], "Br12–Sc(s)": [2.79, 3.0]}, "own_bonds_Å": {"C1–N5": 1.49, "N5–C6": 1.49, "N5–Si10": 1.88, "Si10–Br11": 2.44, "Si10–Br12": 2.86}, "bader_charge_e": -1.02, "bader_charges_e": {"C1": 0.25, "N5": -1.38, "C6": 0.25, "Si10": 1.17, "Br11": -0.66, "Br12": -0.67}, "work_function_eV": {"clean": 2.93, "with_it": 3.22}, "d_band_centre_of_the_bonded_atoms_when_clean_eV": 1.38, "largest_move_of_a_slab_atom_Å": 0.16, "wavenumbers_cm-1": "76i 31 41 51 58 103 109 122 137 164 172 212 235 242 324 332 414 525 842 996 1061 1075 1124 1192 1374 1401 1411 1426 1431 1441 2860 2867 2918 2921 3011 3024", "structure_Å": "C1 0.00 0.00 3.04; H2 -0.03 0.02 4.15; H3 0.12 1.04 2.68; H4 -0.95 -0.40 2.66; N5 1.14 -0.82 2.54; C6 2.40 -0.17 3.02; H7 2.41 -0.07 4.12; H8 3.28 -0.74 2.69; H9 2.46 0.85 2.59; Si10 1.12 -2.45 3.49; Br11 -1.04 -3.34 2.81; Br12 2.84 -4.46 2.40; Sc(s) 1.14 -0.71 0.16; Sc(s) -1.32 -3.37 0.07; Sc(s) 4.02 -3.42 0.09; Sc(s) 1.65 -5.99 0.11"}}, "notes": ["SiBrN(CH3)2* has no energy, as it relaxed to SiN(CH3)2* + Br*.", "Past the top further bonds part, to give SiN(CH3)2* + 2 Br*, so the path doesn't end at the equation's products, and any backward rate follows only from detailed balance."], "run_times": ["a search for a fragment's poses with the learned potential PET-MAD (76 atoms): 1,372 s on 16 vCPUs (Intel Xeon).", "a search for a step's saddles with the learned potential PET-MAD (76 atoms): 831 s on 16 vCPUs (Intel Xeon).", "rev-vdW-DF2 search for a saddle and its ends in our DFT code, with the learned potential PET-MAD choosing the steps, 2 runs (76 atoms): 517 to 684 s each on 16 vCPUs (AMD EPYC).", "rev-vdW-DF2 relaxation of a slab in our DFT code (64 atoms): 66 s on 16 vCPUs (Intel Xeon).", "rev-vdW-DF2 single point on a slab in our DFT code, with a search for lower electronic states, 3 runs (64 to 76 atoms): 26 to 418 s each on 16 vCPUs (AMD EPYC, Intel Xeon).", "r²SCAN+rVV10 single point on a slab in our DFT code, with a search for lower electronic states, 2 runs (64 to 76 atoms): 99 to 122 s each on 16 vCPUs (AMD EPYC).", "optB88-vdW single point on a slab in our DFT code, with a search for lower electronic states, 2 runs (64 to 76 atoms): 34 to 64 s each on 16 vCPUs (AMD EPYC).", "RPBE single point on a slab in our DFT code, with a search for lower electronic states, 2 runs (64 to 76 atoms): 48 to 52 s each on 16 vCPUs (Intel Xeon).", "searches for saddles and their ends with a learned potential, and not DFT (76 atoms): 25 s on one shared H100.", "rev-vdW-DF2 force constants of an adsorbate by finite differences in our DFT code, 2 runs (76 atoms): 540 to 584 s each on 16 vCPUs (AMD EPYC, Intel Xeon)."]}